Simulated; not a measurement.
{"formula": "CsDyCdTe3", "space_group": "Cmcm", "property": "Bader charges", "method": {"name": "r²SCAN+rVV10, with Bader's analysis of the density", "program": "our DFT code", "known_error": "In our tests on ten compounds of lanthanides with 4f in the core, our DFT code's charge on the lanthanide was 0.03 to 0.08 e higher than VASP's, and no other element's differed by more."}, "notes": ["Sites are numbered by element in the order of the structure's list, and are given only where an element's atoms differ by 0.05 e or more.", "A Bader charge is not an oxidation state: in a salt it's usually smaller, and in an alloy it also counts how the atoms share the space.", "Our own script averages the atoms' charges, and gives any maximum of the density on a bond between two like atoms of a non-metal or metalloid to those atoms.", "The values leave out spin–orbit coupling.", "The remaining notes are on the crystal's structure and ground state.", "Dy is calculated as trivalent, with its 4f electrons held in the core, so their moment and levels are left out. Its PAW file is pslibrary's, regenerated with an added f projector that was set by agreement with VASP.", "The gap in r²SCAN+rVV10 is typically 20 to 30% too narrow, by our tests.", "With spin–orbit coupling a gap in r²SCAN+rVV10 is usually too narrow, so it needn't be nearer the real one than the gap without.", "The ground state's values with spin–orbit coupling are our DFT code's without it, plus the changes that VASP finds in r²SCAN, since our DFT code can't add it with our PAW files that hold 4f electrons in the core."], "caution": "The crystal's structure or ground state is in some doubt; see the notes after the results.", "values": {"mean_charges_e": {"Cs": 0.78, "Dy": 1.8, "Cd": 0.48, "Te": -1.02}, "charges_of_unlike_sites_e": {"Te1": -0.97, "Te2": -1.04}, "mean_basin_volumes_Å3": {"Cs": 39.2, "Dy": 18.0, "Cd": 22.1, "Te": 47.1}}, "structure": {"cell": {"a": 4.488, "b": 16.724, "c": 11.759}, "sites": [["Cs", "4c", 0, 0.2514, 0.25], ["Dy", "4a", 0, 0, 0], ["Cd", "4c", 0, 0.5412, 0.25], ["Te", "4c", 0, 0.9358, 0.25], ["Te", "8f", 0, 0.3753, 0.545]], "relaxed_in": "r²SCAN+rVV10", "starting_structure": "a calculated one from the Materials Project"}, "ground_state": {"method": "r²SCAN+rVV10", "program": "our DFT code", "energy_above_hull_meV_per_atom": 0, "magnetic_order_without_4f_moments": "none"}, "notes_on_the_results": {"notes": ["The remaining notes are on the crystal's structure and ground state.", "The ground state's band edges weren't searched for again with spin–orbit coupling, so its gap with that may be too wide."]}, "run_times": {"this_property": ["Our DFT code, r²SCAN+rVV10 single point with Bader charges (12 atoms, 120 k-points): 18 s on 16 vCPUs (AMD EPYC)."]}}